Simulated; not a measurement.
{"material": "amorphous Ti₀.₈Y₀.₂O₁.₉ on GaN", "family": "amorphous insulators on GaN and silicon carbide", "design": {"channel": "GaN", "host": "Ti", "guest": "Y", "share": 0.2, "nitrogen": 0}, "what": "one periodic stack of amorphous Ti₀.₈Y₀.₂O₁.₉ and GaN(0001), with two interfaces", "formula": "Ga120Ti32Y8H18N120O85", "method": "Quenched from the melt with the learned potential PET-MAD, and partly relaxed in r²SCAN with the channel's inner planes held. The barriers use this stack's line-up, HSE06 edges for the channel, and dielectric-dependent PBE0 edges for the vibrating glass. The channel is two mirrored halves, whose backs are capped with hydrogen and face each other across a gap.", "check_against_measurements": {"summary": "Barriers for holes were compared with 18 photoemission values from three groups, mostly of simple oxides on GaN. A change of insulator within one group's values was 0.63 eV off, against 1.03 eV for predicting no change, but among the metal oxides alone it was hardly better than predicting no change. Barriers for electrons failed the same check (1.6 eV off, no better than no change), and oxynitrides, the interface's own dipole and the other properties are unchecked.", "properties": {"barrier for holes": {"bar": "missed, with an error in a change of 0.63 eV, where 0.5 was allowed and predicting no change gives 1.03", "least_change_taken_as_resolved": "0.65 eV"}}, "failed": {"barrier for electrons": "an error in a change of 1.63 eV, against a bar of 0.50 and 1.60 for predicting no change"}}, "caveats": ["The hybrid's gaps of these glasses can miss those of real films by about 2 eV either way. Silica's is 9.9 eV against a measured 8.9 (Afanas'ev and Stesmans, 2000), and MgO's barriers on GaN are 2.3 eV for holes and 0.1 for electrons, against a measured 1.2 and 2.8 (Supardan and colleagues, 2019)."], "caution": "Some of these results are doubtful; see the notes after them.", "against_photoemission": "This very pair wasn't compared. In the check's TiO₂ on GaN, the insulator's conduction edge over the channel's valence edge is 0.53 eV above one group's measured value, and the barrier for holes is 0.34 eV above one group's measured value. This design may miss by another amount.", "quench_ps": 13.8, "barriers_ev": {"electrons": 0.875, "holes": 0.896}, "r2scan_gap_at_one_k_point_ev": 2.314, "largest_force_left_ev_angstrom": 0.088, "structure_from_learned_potential": {"lattice_angstrom": [[9.567, 5.524, 0.0], [-9.567, 5.524, 0.0], [0.0, 0.0, 46.598]], "sites_fractional": [["Ga", 0.0009, 0.5106, 0.6028], ["Ga", 0.1667, 0.8392, 0.6019], ["Ga", 0.9988, 0.0085, 0.5995], ["Ga", 0.1651, 0.3411, 0.5983], ["Ga", 0.3327, 0.6703, 0.6043], ["Ga", 0.3296, 0.1697, 0.6021], ["Ga", 0.4978, 0.5024, 0.603], ["Ga", 0.6705, 0.8387, 0.6024], ["Ga", 0.4959, 0.0043, 0.6036], ["Ga", 0.666, 0.3341, 0.5998], ["Ga", 0.8292, 0.669, 0.5981], ["Ga", 0.8336, 0.1739, 0.6027], ["N", 0.1675, 0.6739, 0.5884], ["N", 0.3302, 0.0039, 0.5881], ["N", 0.167, 0.1725, 0.5867], ["N", 0.3364, 0.5062, 0.588], ["N", 0.5015, 0.8388, 0.5904], ["N", 0.4976, 0.3345, 0.5887], ["N", 0.6621, 0.669, 0.5876], ["N", 0.8318, 0.008, 0.5876], ["N", 0.6634, 0.1664, 0.5884], ["N", 0.8328, 0.5022, 0.587], ["N", 0.9987, 0.8386, 0.5884], ["N", 0.9966, 0.3422, 0.588], ["Ga", 0.167, 0.6673, 0.5468], ["Ga", 0.3332, 0.0005, 0.5465], ["Ga", 0.1674, 0.1673, 0.5455], ["Ga", 0.3348, 0.5018, 0.5464], ["Ga", 0.4999, 0.834, 0.5476], ["Ga", 0.4992, 0.3335, 0.5465], ["Ga", 0.665, 0.6667, 0.546], ["Ga", 0.8325, 0.0011, 0.5461], ["Ga", 0.666, 0.1657, 0.5465], ["Ga", 0.834, 0.4997, 0.5456], ["Ga", 0.0008, 0.8343, 0.546], ["Ga", 0.9986, 0.3344, 0.5462], ["N", 0.0, 0.5, 0.5326], ["N", 0.1667, 0.8333, 0.5326], ["N", 0.0, 0.0, 0.5326], ["N", 0.1667, 0.3333, 0.5326], ["N", 0.3333, 0.6667, 0.5326], ["N", 0.3333, 0.1667, 0.5326], ["N", 0.5, 0.5, 0.5326], ["N", 0.6667, 0.8333, 0.5326], ["N", 0.5, 0.0, 0.5326], ["N", 0.6667, 0.3333, 0.5326], ["N", 0.8333, 0.6667, 0.5326], ["N", 0.8333, 0.1667, 0.5326], ["Ga", 0.0, 0.5, 0.4906], ["Ga", 0.1667, 0.8333, 0.4906], ["Ga", 0.0, 0.0, 0.4906], ["Ga", 0.1667, 0.3333, 0.4906], ["Ga", 0.3333, 0.6667, 0.4906], ["Ga", 0.3333, 0.1667, 0.4906], ["Ga", 0.5, 0.5, 0.4906], ["Ga", 0.6667, 0.8333, 0.4906], ["Ga", 0.5, 0.0, 0.4906], ["Ga", 0.6667, 0.3333, 0.4906], ["Ga", 0.8333, 0.6667, 0.4906], ["Ga", 0.8333, 0.1667, 0.4906], ["N", 0.1667, 0.6667, 0.4769], ["N", 0.3333, 1.0, 0.4769], ["N", 0.1667, 0.1667, 0.4769], ["N", 0.3333, 0.5, 0.4769], ["N", 0.5, 0.8333, 0.4769], ["N", 0.5, 0.3333, 0.4769], ["N", 0.6667, 0.6667, 0.4769], ["N", 0.8333, 1.0, 0.4769], ["N", 0.6667, 0.1667, 0.4769], ["N", 0.8333, 0.5, 0.4769], ["N", 0.0, 0.8333, 0.4769], ["N", 1.0, 0.3333, 0.4769], ["Ga", 0.1667, 0.6667, 0.4349], ["Ga", 0.3333, 1.0, 0.4349], ["Ga", 0.1667, 0.1667, 0.4349], ["Ga", 0.3333, 0.5, 0.4349], ["Ga", 0.5, 0.8333, 0.4349], ["Ga", 0.5, 0.3333, 0.4349], ["Ga", 0.6667, 0.6667, 0.4349], ["Ga", 0.8333, 1.0, 0.4349], ["Ga", 0.6667, 0.1667, 0.4349], ["Ga", 0.8333, 0.5, 0.4349], ["Ga", 0.0, 0.8333, 0.4349], ["Ga", 1.0, 0.3333, 0.4349], ["N", 0.0, 0.5, 0.4212], ["N", 0.1667, 0.8333, 0.4212], ["N", 0.0, 0.0, 0.4212], ["N", 0.1667, 0.3333, 0.4212], ["N", 0.3333, 0.6667, 0.4212], ["N", 0.3333, 0.1667, 0.4212], ["N", 0.5, 0.5, 0.4212], ["N", 0.6667, 0.8333, 0.4212], ["N", 0.5, 0.0, 0.4212], ["N", 0.6667, 0.3333, 0.4212], ["N", 0.8333, 0.6667, 0.4212], ["N", 0.8333, 0.1667, 0.4212], ["Ga", 0.0, 0.5, 0.3792], ["Ga", 0.1667, 0.8333, 0.3792], ["Ga", 0.0, 0.0, 0.3792], ["Ga", 0.1667, 0.3333, 0.3792], ["Ga", 0.3333, 0.6667, 0.3792], ["Ga", 0.3333, 0.1667, 0.3792], ["Ga", 0.5, 0.5, 0.3792], ["Ga", 0.6667, 0.8333, 0.3792], ["Ga", 0.5, 0.0, 0.3792], ["Ga", 0.6667, 0.3333, 0.3792], ["Ga", 0.8333, 0.6667, 0.3792], ["Ga", 0.8333, 0.1667, 0.3792], ["N", 0.1667, 0.6667, 0.3654], ["N", 0.3333, 1.0, 0.3654], ["N", 0.1667, 0.1667, 0.3654], ["N", 0.3333, 0.5, 0.3654], ["N", 0.5, 0.8333, 0.3654], ["N", 0.5, 0.3333, 0.3654], ["N", 0.6667, 0.6667, 0.3654], ["N", 0.8333, 1.0, 0.3654], ["N", 0.6667, 0.1667, 0.3654], ["N", 0.8333, 0.5, 0.3654], ["N", 0.0, 0.8333, 0.3654], ["N", 1.0, 0.3333, 0.3654], ["H", 0.3333, 1.0, 0.3435], ["H", 0.1667, 0.1667, 0.3435], ["H", 0.3333, 0.5, 0.3435], ["H", 0.5, 0.8333, 0.3435], ["H", 0.6667, 0.6667, 0.3435], ["H", 0.6667, 0.1667, 0.3435], ["H", 0.8333, 0.5, 0.3435], ["H", 0.0, 0.8333, 0.3435], ["H", 1.0, 0.3333, 0.3435], ["Ga", 0.0037, 0.5038, 0.0008], ["Ga", 0.1705, 0.8358, 0.9993], ["Ga", 0.0064, 0.9969, 0.9993], ["Ga", 0.1697, 0.3347, 0.999], ["Ga", 0.3299, 0.665, 0.997], ["Ga", 0.3407, 0.1714, 0.9991], ["Ga", 0.5029, 0.5002, 0.9999], ["Ga", 0.6696, 0.8327, 0.9996], ["Ga", 0.4989, 0.9991, 0.0012], ["Ga", 0.6677, 0.3331, 0.0026], ["Ga", 0.8375, 0.6676, 0.004], ["Ga", 0.8366, 0.1702, 0.0015], ["N", 0.1692, 0.6694, 0.0137], ["N", 0.3335, 0.0027, 0.0141], ["N", 0.1711, 0.1675, 0.013], ["N", 0.3365, 0.5026, 0.0126], ["N", 0.4996, 0.8299, 0.0124], ["N", 0.5033, 0.3364, 0.0149], ["N", 0.6672, 0.6673, 0.0147], ["N", 0.8382, 0.0015, 0.0125], ["N", 0.6671, 0.1642, 0.0146], ["N", 0.8358, 0.4988, 0.0153], ["N", 0.0057, 0.8348, 0.0149], ["N", 0.0044, 0.3369, 0.0142], ["Ga", 0.1676, 0.6675, 0.0554], ["Ga", 0.3328, 0.0005, 0.0556], ["Ga", 0.1676, 0.167, 0.055], ["Ga", 0.3337, 0.5008, 0.0548], ["Ga", 0.4994, 0.8318, 0.0549], ["Ga", 0.4998, 0.3337, 0.0562], ["Ga", 0.6658, 0.6665, 0.0561], ["Ga", 0.8343, 0.9998, 0.0552], ["Ga", 0.6666, 0.1659, 0.0562], ["Ga", 0.8341, 0.4996, 0.0566], ["Ga", 0.0019, 0.8346, 0.0562], ["Ga", 0.0013, 0.3342, 0.0558], ["N", 0.0, 0.5, 0.0695], ["N", 0.1667, 0.8333, 0.0695], ["N", 0.0, 0.0, 0.0695], ["N", 0.1667, 0.3333, 0.0695], ["N", 0.3333, 0.6667, 0.0695], ["N", 0.3333, 0.1667, 0.0695], ["N", 0.5, 0.5, 0.0695], ["N", 0.6667, 0.8333, 0.0695], ["N", 0.5, 0.0, 0.0695], ["N", 0.6667, 0.3333, 0.0695], ["N", 0.8333, 0.6667, 0.0695], ["N", 0.8333, 0.1667, 0.0695], ["Ga", 0.0, 0.5, 0.1115], ["Ga", 0.1667, 0.8333, 0.1115], ["Ga", 0.0, 0.0, 0.1115], ["Ga", 0.1667, 0.3333, 0.1115], ["Ga", 0.3333, 0.6667, 0.1115], ["Ga", 0.3333, 0.1667, 0.1115], ["Ga", 0.5, 0.5, 0.1115], ["Ga", 0.6667, 0.8333, 0.1115], ["Ga", 0.5, 0.0, 0.1115], ["Ga", 0.6667, 0.3333, 0.1115], ["Ga", 0.8333, 0.6667, 0.1115], ["Ga", 0.8333, 0.1667, 0.1115], ["N", 0.1667, 0.6667, 0.1252], ["N", 0.3333, 1.0, 0.1252], ["N", 0.1667, 0.1667, 0.1252], ["N", 0.3333, 0.5, 0.1252], ["N", 0.5, 0.8333, 0.1252], ["N", 0.5, 0.3333, 0.1252], ["N", 0.6667, 0.6667, 0.1252], ["N", 0.8333, 1.0, 0.1252], ["N", 0.6667, 0.1667, 0.1252], ["N", 0.8333, 0.5, 0.1252], ["N", 0.0, 0.8333, 0.1252], ["N", 1.0, 0.3333, 0.1252], ["Ga", 0.1667, 0.6667, 0.1672], ["Ga", 0.3333, 1.0, 0.1672], ["Ga", 0.1667, 0.1667, 0.1672], ["Ga", 0.3333, 0.5, 0.1672], ["Ga", 0.5, 0.8333, 0.1672], ["Ga", 0.5, 0.3333, 0.1672], ["Ga", 0.6667, 0.6667, 0.1672], ["Ga", 0.8333, 1.0, 0.1672], ["Ga", 0.6667, 0.1667, 0.1672], ["Ga", 0.8333, 0.5, 0.1672], ["Ga", 0.0, 0.8333, 0.1672], ["Ga", 1.0, 0.3333, 0.1672], ["N", 0.0, 0.5, 0.1809], ["N", 0.1667, 0.8333, 0.1809], ["N", 0.0, 0.0, 0.1809], ["N", 0.1667, 0.3333, 0.1809], ["N", 0.3333, 0.6667, 0.1809], ["N", 0.3333, 0.1667, 0.1809], ["N", 0.5, 0.5, 0.1809], ["N", 0.6667, 0.8333, 0.1809], ["N", 0.5, 0.0, 0.1809], ["N", 0.6667, 0.3333, 0.1809], ["N", 0.8333, 0.6667, 0.1809], ["N", 0.8333, 0.1667, 0.1809], ["Ga", 0.0, 0.5, 0.2229], ["Ga", 0.1667, 0.8333, 0.2229], ["Ga", 0.0, 0.0, 0.2229], ["Ga", 0.1667, 0.3333, 0.2229], ["Ga", 0.3333, 0.6667, 0.2229], ["Ga", 0.3333, 0.1667, 0.2229], ["Ga", 0.5, 0.5, 0.2229], ["Ga", 0.6667, 0.8333, 0.2229], ["Ga", 0.5, 0.0, 0.2229], ["Ga", 0.6667, 0.3333, 0.2229], ["Ga", 0.8333, 0.6667, 0.2229], ["Ga", 0.8333, 0.1667, 0.2229], ["N", 0.1667, 0.6667, 0.2367], ["N", 0.3333, 1.0, 0.2367], ["N", 0.1667, 0.1667, 0.2367], ["N", 0.3333, 0.5, 0.2367], ["N", 0.5, 0.8333, 0.2367], ["N", 0.5, 0.3333, 0.2367], ["N", 0.6667, 0.6667, 0.2367], ["N", 0.8333, 1.0, 0.2367], ["N", 0.6667, 0.1667, 0.2367], ["N", 0.8333, 0.5, 0.2367], ["N", 0.0, 0.8333, 0.2367], ["N", 1.0, 0.3333, 0.2367], ["H", 0.3333, 1.0, 0.2586], ["H", 0.1667, 0.1667, 0.2586], ["H", 0.3333, 0.5, 0.2586], ["H", 0.5, 0.8333, 0.2586], ["H", 0.6667, 0.6667, 0.2586], ["H", 0.6667, 0.1667, 0.2586], ["H", 0.8333, 0.5, 0.2586], ["H", 0.0, 0.8333, 0.2586], ["H", 1.0, 0.3333, 0.2586], ["O", 0.1497, 0.3347, 0.6373], ["O", 0.8288, 0.1988, 0.6419], ["O", 0.414, 0.3344, 0.9083], ["O", 0.1193, 0.4938, 0.8482], ["O", 0.4748, 0.439, 0.8243], ["Y", 0.4038, 0.5713, 0.7471], ["O", 0.7062, 0.494, 0.9221], ["Ti", 0.8522, 0.9067, 0.8778], ["O", 0.9305, 0.8224, 0.6791], ["O", 0.1729, 0.8312, 0.9595], ["O", 0.7792, 0.3558, 0.7386], ["O", 0.5509, 0.1742, 0.9146], ["Ti", 0.3486, 0.8125, 0.7311], ["Ti", 0.8412, 0.3488, 0.9452], ["O", 0.8724, 0.7672, 0.8622], ["O", 0.226, 0.3543, 0.6863], ["O", 0.7758, 0.7593, 0.9125], ["Ti", 0.774, 0.2636, 0.8155], ["O", 0.1525, 0.104, 0.745], ["O", 0.8005, 0.8188, 0.7944], ["O", 0.1684, 0.327, 0.9602], ["O", 0.3774, 0.522, 0.8738], ["Ti", 0.9958, 0.7005, 0.6608], ["O", 0.5247, 0.4946, 0.6423], ["O", 0.3062, 0.2189, 0.8602], ["O", 0.8658, 0.3114, 0.9088], ["O", 0.3107, 0.6509, 0.6419], ["O", 0.2656, 0.0264, 0.9168], ["O", 0.0267, 0.9896, 0.9598], ["O", 0.0394, 0.9967, 0.9016], ["Ti", 0.4492, 0.4173, 0.8645], ["Ti", 0.233, 0.161, 0.8941], ["Ti", 0.3496, 0.1788, 0.7361], ["O", 0.4591, 0.0253, 0.6415], ["Ti", 0.1988, 0.8745, 0.788], ["O", 0.0471, 0.6779, 0.6962], ["O", 0.3426, 0.3438, 0.7327], ["Ti", 0.728, 0.9434, 0.7305], ["O", 0.0389, 0.0951, 0.6904], ["O", 0.9266, 0.0218, 0.8466], ["Y", 0.6974, 0.1142, 0.8857], ["O", 0.9477, 0.384, 0.6907], ["Ti", 0.6776, 0.4987, 0.6563], ["O", 0.2988, 0.8015, 0.9106], ["Ti", 0.1474, 0.2361, 0.7161], ["O", 0.3244, 0.6539, 0.712], ["Ti", 0.1606, 0.6677, 0.9333], ["O", 0.7318, 0.8477, 0.6397], ["O", 0.005, 0.0478, 0.6385], ["Y", 0.2174, 0.5869, 0.8078], ["Ti", 0.6517, 0.8489, 0.9225], ["O", 0.0921, 0.9442, 0.8027], ["Ti", 0.8624, 0.9352, 0.6659], ["O", 0.8789, 0.6736, 0.7417], ["Ti", 0.6412, 0.156, 0.7283], ["O", 0.6813, 0.3286, 0.9629], ["O", 0.6578, 0.333, 0.8074], ["Ti", 0.8008, 0.3031, 0.6673], ["O", 0.7492, 0.9526, 0.6933], ["O", 0.4999, 0.6798, 0.9173], ["O", 0.9164, 0.5453, 0.872], ["O", 0.9884, 0.5051, 0.9602], ["Ti", 0.5299, 0.3824, 0.7951], ["O", 0.6521, 0.1854, 0.6908], ["O", 0.8178, 0.0272, 0.9086], ["O", 0.6631, 0.8546, 0.8738], ["Ti", 0.4959, 0.9447, 0.8221], ["Ti", 0.3248, 0.9977, 0.666], ["O", 0.5528, 0.9407, 0.914], ["Ti", 0.1643, 0.2048, 0.6571], ["O", 0.4683, 0.9846, 0.9629], ["O", 0.5425, 0.9519, 0.7312], ["O", 0.134, 0.5274, 0.9079], ["O", 0.353, 0.238, 0.7816], ["O", 0.7688, 0.4987, 0.689], ["Ti", 0.9539, 0.9761, 0.8111], ["O", 0.9282, 0.3512, 0.7911], ["O", 0.0349, 0.1536, 0.7954], ["Y", 0.4293, 0.7495, 0.8769], ["O", 0.2226, 0.885, 0.7469], ["Ti", 0.9326, 0.3373, 0.7529], ["O", 0.2797, 0.6365, 0.9583], ["O", 0.8425, 0.6795, 0.9653], ["O", 0.3214, 0.8883, 0.693], ["O", 0.8513, 0.2023, 0.9618], ["Y", 0.1806, 0.5328, 0.6744], ["Ti", 0.5282, 0.3078, 0.9351], ["Y", 0.9985, 0.1473, 0.9356], ["O", 0.1562, 0.2684, 0.904], ["O", 0.6747, 0.0784, 0.8085], ["O", 0.8252, 0.6463, 0.638], ["O", 0.0335, 0.5215, 0.7423], ["Ti", 0.6984, 0.6315, 0.9432], ["O", 0.371, 0.9751, 0.8037], ["Ti", 0.751, 0.7217, 0.7617], ["O", 0.6002, 0.5366, 0.7697], ["Y", 0.3102, 0.4701, 0.9266], ["O", 0.8697, 0.9068, 0.7405], ["O", 0.2932, 0.1605, 0.642], ["Y", 0.0476, 0.892, 0.7213], ["Ti", 0.899, 0.5374, 0.7221], ["O", 0.0815, 0.3002, 0.7436], ["O", 0.5208, 0.5009, 0.9598], ["O", 0.8331, 0.2786, 0.8524], ["Ti", 0.4153, 0.9849, 0.9279], ["O", 0.3978, 0.2066, 0.9611], ["O", 0.0034, 0.5484, 0.6427], ["Ti", 0.1928, 0.2564, 0.7761], ["O", 0.1556, 0.8506, 0.6436], ["O", 0.3453, 0.7238, 0.7648], ["Ti", 0.0815, 0.8929, 0.9311], ["O", 0.5051, 0.9898, 0.8587], ["O", 0.4114, 0.7541, 0.828], ["Ti", 0.9959, 0.4425, 0.8756], ["O", 0.7962, 0.1356, 0.742], ["O", 0.6399, 0.5066, 0.8697], ["O", 0.2947, 0.1089, 0.6995], ["O", 0.5085, 0.1822, 0.7453], ["O", 0.1162, 0.7042, 0.7996], ["O", 0.6153, 0.753, 0.7438], ["O", 0.0166, 0.7228, 0.9163], ["Ti", 0.8079, 0.6148, 0.8856], ["O", 0.6819, 0.8212, 0.9601], ["O", 0.6863, 0.3526, 0.6399], ["O", 0.2679, 0.4413, 0.7837]]}, "structure_after_r2scan": {"lattice_angstrom": [[9.567, 5.524, 0.0], [-9.567, 5.524, 0.0], [0.0, 0.0, 46.598]], "sites_fractional": [["Ga", 0.0006, 0.5065, 0.6027], ["Ga", 0.1667, 0.8362, 0.6022], ["Ga", 0.9984, 0.0059, 0.5995], ["Ga", 0.1656, 0.3387, 0.5989], ["Ga", 0.3328, 0.6677, 0.6044], ["Ga", 0.3299, 0.1671, 0.6022], ["Ga", 0.4989, 0.5002, 0.6031], ["Ga", 0.671, 0.8358, 0.6027], ["Ga", 0.4965, 0.0019, 0.6038], ["Ga", 0.666, 0.3319, 0.5996], ["Ga", 0.8296, 0.6662, 0.5985], ["Ga", 0.8339, 0.1723, 0.6027], ["N", 0.1672, 0.6713, 0.5886], ["N", 0.3302, 0.0013, 0.5884], ["N", 0.1671, 0.1704, 0.5869], ["N", 0.3366, 0.5036, 0.5882], ["N", 0.502, 0.8364, 0.5905], ["N", 0.4976, 0.3323, 0.5886], ["N", 0.6631, 0.6666, 0.5877], ["N", 0.8318, 0.006, 0.5878], ["N", 0.6636, 0.1644, 0.5884], ["N", 0.833, 0.4999, 0.587], ["N", 0.999, 0.8362, 0.5886], ["N", 0.9979, 0.3396, 0.588], ["Ga", 0.167, 0.6671, 0.5468], ["Ga", 0.3331, 0.0002, 0.5466], ["Ga", 0.1675, 0.1674, 0.5457], ["Ga", 0.3348, 0.5014, 0.5466], ["Ga", 0.5001, 0.8337, 0.5477], ["Ga", 0.4991, 0.3333, 0.5466], ["Ga", 0.6652, 0.6665, 0.5461], ["Ga", 0.8324, 0.0009, 0.5462], ["Ga", 0.666, 0.1654, 0.5466], ["Ga", 0.8341, 0.4995, 0.5457], ["Ga", 0.0008, 0.834, 0.5462], ["Ga", 0.999, 0.3342, 0.5463], ["N", 0.0, 0.5, 0.5326], ["N", 0.1667, 0.8333, 0.5326], ["N", 0.0, 0.0, 0.5326], ["N", 0.1667, 0.3333, 0.5326], ["N", 0.3333, 0.6667, 0.5326], ["N", 0.3333, 0.1667, 0.5326], ["N", 0.5, 0.5, 0.5326], ["N", 0.6667, 0.8333, 0.5326], ["N", 0.5, 0.0, 0.5326], ["N", 0.6667, 0.3333, 0.5326], ["N", 0.8333, 0.6667, 0.5326], ["N", 0.8333, 0.1667, 0.5326], ["Ga", 0.0, 0.5, 0.4906], ["Ga", 0.1667, 0.8333, 0.4906], ["Ga", 0.0, 0.0, 0.4906], ["Ga", 0.1667, 0.3333, 0.4906], ["Ga", 0.3333, 0.6667, 0.4906], ["Ga", 0.3333, 0.1667, 0.4906], ["Ga", 0.5, 0.5, 0.4906], ["Ga", 0.6667, 0.8333, 0.4906], ["Ga", 0.5, 0.0, 0.4906], ["Ga", 0.6667, 0.3333, 0.4906], ["Ga", 0.8333, 0.6667, 0.4906], ["Ga", 0.8333, 0.1667, 0.4906], ["N", 0.1667, 0.6667, 0.4769], ["N", 0.3333, 1.0, 0.4769], ["N", 0.1667, 0.1667, 0.4769], ["N", 0.3333, 0.5, 0.4769], ["N", 0.5, 0.8333, 0.4769], ["N", 0.5, 0.3333, 0.4769], ["N", 0.6667, 0.6667, 0.4769], ["N", 0.8333, 1.0, 0.4769], ["N", 0.6667, 0.1667, 0.4769], ["N", 0.8333, 0.5, 0.4769], ["N", 0.0, 0.8333, 0.4769], ["N", 1.0, 0.3333, 0.4769], ["Ga", 0.1667, 0.6667, 0.4349], ["Ga", 0.3333, 1.0, 0.4349], ["Ga", 0.1667, 0.1667, 0.4349], ["Ga", 0.3333, 0.5, 0.4349], ["Ga", 0.5, 0.8333, 0.4349], ["Ga", 0.5, 0.3333, 0.4349], ["Ga", 0.6667, 0.6667, 0.4349], ["Ga", 0.8333, 1.0, 0.4349], ["Ga", 0.6667, 0.1667, 0.4349], ["Ga", 0.8333, 0.5, 0.4349], ["Ga", 0.0, 0.8333, 0.4349], ["Ga", 1.0, 0.3333, 0.4349], ["N", 0.0, 0.5, 0.4212], ["N", 0.1667, 0.8333, 0.4212], ["N", 0.0, 0.0, 0.4212], ["N", 0.1667, 0.3333, 0.4212], ["N", 0.3333, 0.6667, 0.4212], ["N", 0.3333, 0.1667, 0.4212], ["N", 0.5, 0.5, 0.4212], ["N", 0.6667, 0.8333, 0.4212], ["N", 0.5, 0.0, 0.4212], ["N", 0.6667, 0.3333, 0.4212], ["N", 0.8333, 0.6667, 0.4212], ["N", 0.8333, 0.1667, 0.4212], ["Ga", 0.0, 0.5, 0.3792], ["Ga", 0.1667, 0.8333, 0.3792], ["Ga", 0.0, 0.0, 0.3792], ["Ga", 0.1667, 0.3333, 0.3792], ["Ga", 0.3333, 0.6667, 0.3792], ["Ga", 0.3333, 0.1667, 0.3792], ["Ga", 0.5, 0.5, 0.3792], ["Ga", 0.6667, 0.8333, 0.3792], ["Ga", 0.5, 0.0, 0.3792], ["Ga", 0.6667, 0.3333, 0.3792], ["Ga", 0.8333, 0.6667, 0.3792], ["Ga", 0.8333, 0.1667, 0.3792], ["N", 0.1667, 0.6667, 0.3654], ["N", 0.3333, 1.0, 0.3654], ["N", 0.1667, 0.1667, 0.3654], ["N", 0.3333, 0.5, 0.3654], ["N", 0.5, 0.8333, 0.3654], ["N", 0.5, 0.3333, 0.3654], ["N", 0.6667, 0.6667, 0.3654], ["N", 0.8333, 1.0, 0.3654], ["N", 0.6667, 0.1667, 0.3654], ["N", 0.8333, 0.5, 0.3654], ["N", 0.0, 0.8333, 0.3654], ["N", 1.0, 0.3333, 0.3654], ["H", 0.3333, 1.0, 0.3435], ["H", 0.1667, 0.1667, 0.3435], ["H", 0.3333, 0.5, 0.3435], ["H", 0.5, 0.8333, 0.3435], ["H", 0.6667, 0.6667, 0.3435], ["H", 0.6667, 0.1667, 0.3435], ["H", 0.8333, 0.5, 0.3435], ["H", 0.0, 0.8333, 0.3435], ["H", 1.0, 0.3333, 0.3435], ["Ga", 0.0014, 0.5009, 0.0009], ["Ga", 0.1688, 0.8331, 0.9993], ["Ga", 0.0046, 0.9945, 0.9995], ["Ga", 0.1668, 0.3312, 0.9989], ["Ga", 0.3273, 0.6618, 0.9971], ["Ga", 0.3385, 0.1687, 0.9994], ["Ga", 0.5006, 0.4976, 0.0001], ["Ga", 0.667, 0.8298, 0.9994], ["Ga", 0.4968, 0.9964, 0.0012], ["Ga", 0.6658, 0.3303, 0.0027], ["Ga", 0.8356, 0.6655, 0.0038], ["Ga", 0.8344, 0.1672, 0.002], ["N", 0.1671, 0.6668, 0.0137], ["N", 0.3319, 0.0001, 0.0141], ["N", 0.1693, 0.1649, 0.0131], ["N", 0.3339, 0.4995, 0.0126], ["N", 0.4977, 0.8272, 0.0125], ["N", 0.5018, 0.334, 0.0148], ["N", 0.6657, 0.6649, 0.0146], ["N", 0.8361, 0.9984, 0.0126], ["N", 0.665, 0.1617, 0.0147], ["N", 0.8339, 0.4967, 0.0151], ["N", 0.0041, 0.8322, 0.0148], ["N", 0.0025, 0.3346, 0.0143], ["Ga", 0.1673, 0.6672, 0.0554], ["Ga", 0.3325, 0.0002, 0.0556], ["Ga", 0.1674, 0.1667, 0.055], ["Ga", 0.3333, 0.5003, 0.0548], ["Ga", 0.4991, 0.8315, 0.0549], ["Ga", 0.4997, 0.3335, 0.0561], ["Ga", 0.6656, 0.6663, 0.056], ["Ga", 0.8339, 0.9993, 0.0552], ["Ga", 0.6661, 0.1656, 0.0563], ["Ga", 0.8338, 0.4995, 0.0565], ["Ga", 0.0017, 0.8341, 0.0561], ["Ga", 0.0012, 0.3341, 0.0558], ["N", 0.0, 0.5, 0.0695], ["N", 0.1667, 0.8333, 0.0695], ["N", 0.0, 0.0, 0.0695], ["N", 0.1667, 0.3333, 0.0695], ["N", 0.3333, 0.6667, 0.0695], ["N", 0.3333, 0.1667, 0.0695], ["N", 0.5, 0.5, 0.0695], ["N", 0.6667, 0.8333, 0.0695], ["N", 0.5, 0.0, 0.0695], ["N", 0.6667, 0.3333, 0.0695], ["N", 0.8333, 0.6667, 0.0695], ["N", 0.8333, 0.1667, 0.0695], ["Ga", 0.0, 0.5, 0.1115], ["Ga", 0.1667, 0.8333, 0.1115], ["Ga", 0.0, 0.0, 0.1115], ["Ga", 0.1667, 0.3333, 0.1115], ["Ga", 0.3333, 0.6667, 0.1115], ["Ga", 0.3333, 0.1667, 0.1115], ["Ga", 0.5, 0.5, 0.1115], ["Ga", 0.6667, 0.8333, 0.1115], ["Ga", 0.5, 0.0, 0.1115], ["Ga", 0.6667, 0.3333, 0.1115], ["Ga", 0.8333, 0.6667, 0.1115], ["Ga", 0.8333, 0.1667, 0.1115], ["N", 0.1667, 0.6667, 0.1252], ["N", 0.3333, 1.0, 0.1252], ["N", 0.1667, 0.1667, 0.1252], ["N", 0.3333, 0.5, 0.1252], ["N", 0.5, 0.8333, 0.1252], ["N", 0.5, 0.3333, 0.1252], ["N", 0.6667, 0.6667, 0.1252], ["N", 0.8333, 1.0, 0.1252], ["N", 0.6667, 0.1667, 0.1252], ["N", 0.8333, 0.5, 0.1252], ["N", 0.0, 0.8333, 0.1252], ["N", 1.0, 0.3333, 0.1252], ["Ga", 0.1667, 0.6667, 0.1672], ["Ga", 0.3333, 1.0, 0.1672], ["Ga", 0.1667, 0.1667, 0.1672], ["Ga", 0.3333, 0.5, 0.1672], ["Ga", 0.5, 0.8333, 0.1672], ["Ga", 0.5, 0.3333, 0.1672], ["Ga", 0.6667, 0.6667, 0.1672], ["Ga", 0.8333, 1.0, 0.1672], ["Ga", 0.6667, 0.1667, 0.1672], ["Ga", 0.8333, 0.5, 0.1672], ["Ga", 0.0, 0.8333, 0.1672], ["Ga", 1.0, 0.3333, 0.1672], ["N", 0.0, 0.5, 0.1809], ["N", 0.1667, 0.8333, 0.1809], ["N", 0.0, 0.0, 0.1809], ["N", 0.1667, 0.3333, 0.1809], ["N", 0.3333, 0.6667, 0.1809], ["N", 0.3333, 0.1667, 0.1809], ["N", 0.5, 0.5, 0.1809], ["N", 0.6667, 0.8333, 0.1809], ["N", 0.5, 0.0, 0.1809], ["N", 0.6667, 0.3333, 0.1809], ["N", 0.8333, 0.6667, 0.1809], ["N", 0.8333, 0.1667, 0.1809], ["Ga", 0.0, 0.5, 0.2229], ["Ga", 0.1667, 0.8333, 0.2229], ["Ga", 0.0, 0.0, 0.2229], ["Ga", 0.1667, 0.3333, 0.2229], ["Ga", 0.3333, 0.6667, 0.2229], ["Ga", 0.3333, 0.1667, 0.2229], ["Ga", 0.5, 0.5, 0.2229], ["Ga", 0.6667, 0.8333, 0.2229], ["Ga", 0.5, 0.0, 0.2229], ["Ga", 0.6667, 0.3333, 0.2229], ["Ga", 0.8333, 0.6667, 0.2229], ["Ga", 0.8333, 0.1667, 0.2229], ["N", 0.1667, 0.6667, 0.2367], ["N", 0.3333, 1.0, 0.2367], ["N", 0.1667, 0.1667, 0.2367], ["N", 0.3333, 0.5, 0.2367], ["N", 0.5, 0.8333, 0.2367], ["N", 0.5, 0.3333, 0.2367], ["N", 0.6667, 0.6667, 0.2367], ["N", 0.8333, 1.0, 0.2367], ["N", 0.6667, 0.1667, 0.2367], ["N", 0.8333, 0.5, 0.2367], ["N", 0.0, 0.8333, 0.2367], ["N", 1.0, 0.3333, 0.2367], ["H", 0.3333, 1.0, 0.2586], ["H", 0.1667, 0.1667, 0.2586], ["H", 0.3333, 0.5, 0.2586], ["H", 0.5, 0.8333, 0.2586], ["H", 0.6667, 0.6667, 0.2586], ["H", 0.6667, 0.1667, 0.2586], ["H", 0.8333, 0.5, 0.2586], ["H", 0.0, 0.8333, 0.2586], ["H", 1.0, 0.3333, 0.2586], ["O", 0.1515, 0.3308, 0.6381], ["O", 0.8345, 0.2017, 0.6417], ["O", 0.4048, 0.3225, 0.9081], ["O", 0.1162, 0.4878, 0.8483], ["O", 0.4699, 0.4139, 0.8242], ["Y", 0.4033, 0.5485, 0.7465], ["O", 0.6972, 0.483, 0.9225], ["Ti", 0.8417, 0.8909, 0.8774], ["O", 0.9305, 0.8079, 0.6792], ["O", 0.1679, 0.8237, 0.9594], ["O", 0.7818, 0.3349, 0.7385], ["O", 0.5414, 0.1635, 0.9147], ["Ti", 0.351, 0.7925, 0.7312], ["Ti", 0.836, 0.3396, 0.9455], ["O", 0.863, 0.7504, 0.8626], ["O", 0.2299, 0.3392, 0.6869], ["O", 0.7676, 0.7473, 0.9125], ["Ti", 0.7731, 0.2431, 0.8159], ["O", 0.1513, 0.0827, 0.7449], ["O", 0.798, 0.7938, 0.7942], ["O", 0.1603, 0.3167, 0.9602], ["O", 0.3718, 0.5082, 0.873], ["Ti", 0.9969, 0.6875, 0.6612], ["O", 0.5269, 0.4907, 0.6423], ["O", 0.2946, 0.204, 0.8602], ["O", 0.861, 0.2992, 0.9093], ["O", 0.3113, 0.646, 0.642], ["O", 0.255, 0.0144, 0.917], ["O", 0.0195, 0.9822, 0.9599], ["O", 0.0289, 0.984, 0.9018], ["Ti", 0.4405, 0.4002, 0.8648], ["Ti", 0.2222, 0.1483, 0.8943], ["Ti", 0.3496, 0.154, 0.7366], ["O", 0.4612, 0.0176, 0.6418], ["Ti", 0.2007, 0.8575, 0.7882], ["O", 0.0492, 0.6664, 0.6967], ["O", 0.3454, 0.3203, 0.7326], ["Ti", 0.7293, 0.9219, 0.7306], ["O", 0.0409, 0.0812, 0.6902], ["O", 0.9201, 0.0018, 0.8456], ["Y", 0.6879, 0.1068, 0.8865], ["O", 0.9493, 0.3818, 0.6915], ["Ti", 0.6776, 0.4914, 0.6565], ["O", 0.2912, 0.7914, 0.9107], ["Ti", 0.1503, 0.2169, 0.7163], ["O", 0.3232, 0.6323, 0.712], ["Ti", 0.1531, 0.6575, 0.9337], ["O", 0.7334, 0.8382, 0.6396], ["O", 0.0044, 0.0401, 0.6385], ["Y", 0.2214, 0.5701, 0.8079], ["Ti", 0.6429, 0.8391, 0.9222], ["O", 0.0906, 0.9219, 0.8038], ["Ti", 0.8645, 0.9223, 0.6659], ["O", 0.8784, 0.6519, 0.7414], ["Ti", 0.6445, 0.1363, 0.7276], ["O", 0.6759, 0.3208, 0.963], ["O", 0.6545, 0.3092, 0.8076], ["Ti", 0.8021, 0.3016, 0.6674], ["O", 0.7526, 0.9386, 0.6934], ["O", 0.4901, 0.6686, 0.9174], ["O", 0.9075, 0.5283, 0.8735], ["O", 0.9825, 0.4969, 0.9604], ["Ti", 0.5276, 0.3598, 0.7952], ["O", 0.6578, 0.1732, 0.6903], ["O", 0.808, 0.0156, 0.9081], ["O", 0.6538, 0.8377, 0.874], ["Ti", 0.4959, 0.9283, 0.8223], ["Ti", 0.3259, 0.9806, 0.6669], ["O", 0.5442, 0.93, 0.9138], ["Ti", 0.164, 0.1954, 0.657], ["O", 0.4644, 0.9766, 0.9629], ["O", 0.5449, 0.9315, 0.731], ["O", 0.1289, 0.5171, 0.9081], ["O", 0.3519, 0.2124, 0.7814], ["O", 0.7705, 0.4829, 0.6886], ["Ti", 0.9496, 0.9527, 0.8107], ["O", 0.9276, 0.3289, 0.7915], ["O", 0.0326, 0.1302, 0.7948], ["Y", 0.4197, 0.736, 0.8771], ["O", 0.2268, 0.8695, 0.747], ["Ti", 0.9331, 0.3162, 0.7535], ["O", 0.2728, 0.6279, 0.9586], ["O", 0.8373, 0.6735, 0.9649], ["O", 0.3264, 0.8684, 0.6924], ["O", 0.8454, 0.1939, 0.9623], ["Y", 0.1842, 0.5171, 0.6736], ["Ti", 0.521, 0.2985, 0.9351], ["Y", 0.9887, 0.1374, 0.9355], ["O", 0.1464, 0.2572, 0.9038], ["O", 0.6773, 0.0578, 0.8092], ["O", 0.8262, 0.6363, 0.6381], ["O", 0.035, 0.5022, 0.7434], ["Ti", 0.6908, 0.6231, 0.9433], ["O", 0.3742, 0.9604, 0.803], ["Ti", 0.7503, 0.6972, 0.7613], ["O", 0.5982, 0.5138, 0.7699], ["Y", 0.302, 0.4585, 0.9267], ["O", 0.8705, 0.8869, 0.741], ["O", 0.2932, 0.1543, 0.642], ["Y", 0.0457, 0.8693, 0.7217], ["Ti", 0.9045, 0.516, 0.7216], ["O", 0.0842, 0.2818, 0.7438], ["O", 0.5141, 0.4935, 0.96], ["O", 0.8316, 0.2637, 0.8529], ["Ti", 0.405, 0.9731, 0.9283], ["O", 0.3906, 0.1981, 0.9611], ["O", 0.0009, 0.5352, 0.6428], ["Ti", 0.1929, 0.2341, 0.7766], ["O", 0.1555, 0.8391, 0.6438], ["O", 0.3499, 0.7043, 0.7645], ["Ti", 0.0708, 0.8818, 0.9313], ["O", 0.4992, 0.9752, 0.8586], ["O", 0.4109, 0.7383, 0.8284], ["Ti", 0.9921, 0.43, 0.8759], ["O", 0.7968, 0.1145, 0.7424], ["O", 0.6314, 0.4875, 0.87], ["O", 0.294, 0.0846, 0.6998], ["O", 0.5118, 0.1621, 0.7448], ["O", 0.1199, 0.6857, 0.7987], ["O", 0.6163, 0.7282, 0.7425], ["O", 0.0097, 0.7112, 0.9168], ["Ti", 0.7978, 0.5986, 0.8861], ["O", 0.6748, 0.8121, 0.9599], ["O", 0.6837, 0.3453, 0.6397], ["O", 0.2682, 0.4199, 0.7837]]}, "definitions": "The barrier for holes is the channel's valence edge less the insulator's, and that for electrons is the insulator's conduction edge less the channel's. By our own rule, the glass's valence edge passes over one filled level for every 20 anions, which in oxides usually puts it 0.2 to 0.7 eV under the highest, and with nitrogen can put it further. Its conduction edge passes over up to as many empty levels that are spread over fewer than ten atoms.", "notes_on_the_results": {"known_limit": "Against 12 measured cases on GaN and SiC, ten of this method's conduction edges were within about 0.8 eV, as often high as low. MgO's was about 3 eV too low, and that of an oxide of Al and Ti 1.5 eV too high. So a change in the barrier for electrons between insulators was no better than predicting none. "}, "run_times": ["r²SCAN and HSE06 on the channel's crystal (4 atoms): 11 s on 16 vCPUs (Intel Xeon).", "melt, quench and vibrations of the glass with PET-MAD, 6 runs (116 atoms): 1,840 to 1,941 s each on 4 vCPUs (AMD EPYC).", "r²SCAN relaxation of the glass in the DFT code, 6 runs (116 atoms): 172 to 366 s each on 16 vCPUs (AMD EPYC).", "levels of the glass in the DFT code, once with HSE06 and twice with dielectric-dependent PBE0, 6 runs (116 atoms): 298 to 775 s each on 16 vCPUs (AMD EPYC, Intel Xeon).", "melt and quench of the insulator on the channel with PET-MAD, 10 runs (293 atoms): 1,028 to 1,683 s each on 16 vCPUs (AMD EPYC).", "r²SCAN relaxation of the stack in the DFT code, 10 runs (383 atoms): 350 to 833 s each on 16 vCPUs (AMD EPYC)."]}